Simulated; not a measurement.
{"formula": "SrNiOS", "space_group": "P4/nmm", "property": "lattice thermal conductivity", "of": {"temperature_K": 600}, "method": {"name": "the phonons' Boltzmann equation with three-phonon, four-phonon and isotope scattering but none by spins, and wave-like tunnelling between branches, on forces from r²SCAN", "program": "The DFT code, phono3py 4.13 and FourPhonon 1.3, with our own scripts for the force constants", "known_error": "In our tests near 300 K, some in PBEsol, crystals that were too anharmonic for this method or had imaginary modes came out at 0.3 to 4 times the measured value."}, "notes": ["The crystal is taken as perfectly ordered, and any mixing of its elements on one kind of site, as in a solid solution, would usually lower the conductivity, and greatly if their masses differ widely.", "Wavevectors q are in the reciprocal axes of the conventional cell.", "The remaining notes are on the crystal's structure and ground state.", "r²SCAN can choose the wrong magnetic order, or give one to a crystal that really has none."], "caution": "Some of these results are doubtful; see the notes after them.", "values": {"conductivity_W_per_m_K": null}, "structure": {"origin_choice": 2, "cell": {"a": 4.04, "c": 8.425}, "sites": [["Sr", "2c", 0.25, 0.25, 0.2977], ["Ni", "2c", 0.25, 0.25, 0.9361], ["O", "2a", 0.75, 0.25, 0], ["S", "2c", 0.25, 0.25, 0.6596]], "relaxed_in": "r²SCAN", "starting_structure": "a calculated one from the Open Quantum Materials Database"}, "ground_state": {"method": "r²SCAN", "program": "dft", "energy_above_hull_meV_per_atom": 210, "magnetic_order": "antiferromagnetic"}, "notes_on_the_results": {"notes": ["The conductivity isn't settled, since at 600 K the calculated widths of its phonons are on average 10.3% of their frequencies, and we trust this perturbation theory only up to 8%. The fitted force constants give no imaginary phonon.", "The solution itself came to 2.61 W/(m K), as a mean over directions. That and the figures below may be far off, and count as no values. In our tests, crystals that were too anharmonic mostly came out at 0.4 to 0.9 times their measured conductivities, but CuI at 4 times. The force constants were fitted to the forces in 48 randomly displaced supercells, with Born charges found by perturbation theory with PBEsol+U, on the crystal as relaxed in that, with a U of 6.2 eV on Ni.", "By direction, the solution came to 3.33 W/(m K) in the plane of a and b, and 1.17 along c.", "The forces are those of the antiferromagnetic state that was calculated, at 0 K. Its spins then have less symmetry than the crystal, so the fit averages the force constants over their domains, and misses the harmonic forces by 2.8%. Heat that the spins carry is left out, and so is their scattering of phonons. That scattering would lower the lattice's part, above all where the spins are disordered. In our test at 300 K, MnF₂, MnO and MnTe, and NiO and Fe₂O₃ with a U, came out at 0.7 to 1.4 times their measured conductivities, but Cr₂O₃ at 3.4 times.", "The heat capacity is 2.35 MJ/(m³ K). In displacements as large as classical thermal motion's, the cubic forces are 28% of the harmonic ones. The strongest bonds set that figure, which says little of a loosely held atom. Over all the modes, most of which carry little heat, the phonons' widths are on average 10.3% of their frequencies. Four-phonon collisions make 23% of the scattering of those that carry the heat.", "Half of the heat is carried by phonons below 68 cm⁻¹, and nine tenths below 147, in a spectrum that reaches 481. Half is carried by free paths of over 5.5 nm, in modes that hold 3.3% of the heat capacity. Half is carried by phonons that are faster than 3.2 km/s, and half by those that live longer than 1.9 ps. These medians follow whichever modes still carry the heat, so more scattering can raise them. Those figures are of the mean over directions. In the worst one, half of the heat is carried by modes that hold 0.85% of the heat capacity, and the carriers' velocities have a median component that way of 2.0 km/s, and their lifetimes a median of 2.2 ps. In the best, those are 2.0%, 2.7 km/s and 1.8 ps.", "By frequency, 29% of the heat is carried below 50 cm⁻¹, and from there, in steps of 25 cm⁻¹, the shares are 26, 13, 15, 8, 2, 1, 2 and 1%, with 5% above 250. By branch, counted from the lowest at each wavevector, the first 6 carry 16, 21, 13, 9, 10 and 6%, and the other 18 together 25%.", "These are the 8 modes with the largest shares of the heat on this mesh of 1,183 wavevectors, each with its number of equivalent wavevectors, its frequency, speed and lifetime, and their joint share: branch 3 at q = (1/13, 0, 1/7), ×8, 37 cm⁻¹, 4.6 km/s, 7.1 ps, 2.2%; branch 3 at q = (1/13, 0, 0), ×4, 34 cm⁻¹, 5.3 km/s, 8.1 ps, 2.0%; branch 2 at q = (1/13, 0, 1/7), ×8, 30 cm⁻¹, 4.4 km/s, 7.1 ps, 2.0%; branch 2 at q = (1/13, 0, 0), ×4, 29 cm⁻¹, 4.5 km/s, 9.3 ps, 1.7%; branch 4 at q = (1/13, 1/13, 1/7), ×8, 62 cm⁻¹, 6.2 km/s, 3.4 ps, 1.6%; branch 1 at q = (2/13, 1/13, 2/7), ×16, 40 cm⁻¹, 4.5 km/s, 3.8 ps, 1.6%; branch 2 at q = (2/13, 1/13, 0), ×8, 34 cm⁻¹, 5.9 km/s, 4.0 ps, 1.6%; branch 5 at q = (1/13, 1/13, 0), ×4, 62 cm⁻¹, 6.6 km/s, 4.3 ps, 1.3%. The modes nearest Γ also stand for the longer waves that the mesh misses, so their shares, and those of the lowest frequencies, depend on the mesh. The four-phonon rates are sampled at random, so the lifetime and share of a mode that is scattered mostly that way can be far off.", "It would be 31% higher without four-phonon scattering, the same with one isotope of each element, and 3% lower by relaxation times, which treat every collision as resisting the flow. Tunnelling between modes gives 14% of it, or 0.36 W/(m K), which is left out of the shares of the heat above. Our own correction for the longest sound waves, which phono3py's mesh samples poorly, gives 5% of the conductivity. In grains of 100 nm, whose walls scatter every phonon, it is 2.40 W/(m K), or 92% as much. That includes 0.36 W/(m K) of tunnelling, which was calculated again with the walls' scattering added to the modes' widths. Of the heat in those grains, tunnelling aside, half is carried below 73 cm⁻¹ and nine tenths below 155, and the lowest three branches carry 48%. With tunnelling, the conductivity within such a grain is 3.06 W/(m K) along a, 3.06 along b and 1.10 along c. Tunnelling isn't calculated again for the mean values without four-phonon scattering and with one isotope of each element, but is held at 0.36 W/(m K).", "By the fitted force constants, the lowest optical mode at Γ is 53 cm⁻¹, moving the atoms mostly perpendicular to c, with 76% of its kinetic energy on Sr and 22% on S; and the lowest mode of the waves that double the cell, at Z, is 14 cm⁻¹, moving the atoms mostly perpendicular to c, with 74% of its kinetic energy on Sr and 24% on S. Under 40 cm⁻¹ the fit can be off by tens of cm⁻¹, and can hide a weak instability. A mode can be low because its atoms are heavy, so these shares needn't show which atom is held most loosely.", "At 600 K its phonons are strongly damped. Heat then also shifts their frequencies, which is left out, and can change the value by a third or more.", "A separate calculation of its harmonic spectrum, by frozen waves, found no imaginary mode at its own wavevectors.", "The remaining notes are on the crystal's structure and ground state.", "Without a U, the gap in r²SCAN of a compound with moments on an open d shell can be several times too narrow."]}, "run_times": {"this_property": ["Drawing of randomly displaced supercells: 1 s on 4 vCPUs (Intel Xeon).", "r²SCAN single point, 52 runs (spin-polarised): from 19 s (48 atoms, 2×2×2 k-mesh) to 2.2 min (80 atoms, 12 k-points) on 16 vCPUs, summing to 43 min.", "PBEsol+U single point, 2 runs (16 atoms, spin-polarised): 6 s (36 k-points) and 39 s (150 k-points) on 4 vCPUs.", "PBEsol+U relaxation (16 atoms, 36 k-points, spin-polarised, 5 steps): 11 s on 4 vCPUs (AMD EPYC).", "PBEsol+U single point with band energies, 2 runs (16 atoms, 150 k-points, spin-polarised): 11 s (bands at 11 k-points) and 41 s (bands at 72 k-points) on 16 vCPUs (Intel Xeon).", "PBEsol+U DFPT permittivity and Born charges with their ground state (16 atoms, 72 k-points, further k-points of its own for the field's response, spin-polarised): 2.2 min on 16 vCPUs (Intel Xeon).", "phono3py and FourPhonon, phonon Boltzmann transport with three-phonon scattering and randomly sampled four-phonon processes, after a fit of force constants to given forces (8 atoms, 1,183 three-phonon q-points): 2.5 min on 16 vCPUs (Intel Xeon).", "Together these used 13 vCPU-hours."]}}